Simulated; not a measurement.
{"formula": "CuSO4·5H2O", "space_group": "P-1", "property": "relaxed structure and ground state", "method": {"name": "optB86b-vdW", "program": "VASP 6.6.1", "in_general": "The crystal is relaxed with density functional theory in VASP, a plane-wave PAW code, using optB86b-vdW, a nonlocal van der Waals functional, with spin. DFT starts from a learned potential's guess (PET-MAD or PET-OMat) where that lies near the starting structure, and from the starting structure too where the guess goes far. A few collinear magnetic orders are tried wherever a moment survives, and the relaxation keeps the starting symmetry unless such an order lowers it. All this is at 0 K, for perfectly ordered crystals, without zero-point energy, spin–orbit coupling or a Hubbard U. VASP gives the energies, forces and stresses, and our own optimiser moves the atoms and the cell, with the stress corrected for the finite cutoff."}, "values": {"volume_Å3_per_atom": 8.55, "density_g_per_cm3": 2.31, "formation_energy_eV_per_atom": -1.074, "band_gap_eV": 0.93, "least_direct_gap_eV": 0.96, "magnetic_order": "ferromagnetic", "net_spin_moment_μB_per_formula_unit": 1.0, "largest_atomic_spin_moment_μB": 0.69}, "structure": {"cell": {"a": 5.983, "b": 6.015, "c": 10.703, "alpha": 77.69, "beta": 82.37, "gamma": 73.13}, "sites": [["Cu", "1a", 0, 0, 0], ["Cu", "1g", 0, 0.5, 0.5], ["H", "2i", 0.0697, 0.2005, 0.7039], ["H", "2i", 0.1273, 0.3058, 0.0935], ["H", "2i", 0.1556, 0.6415, 0.8819], ["H", "2i", 0.2298, 0.7857, 0.5124], ["H", "2i", 0.2379, 0.6069, 0.6479], ["H", "2i", 0.3113, 0.8876, 0.3095], ["H", "2i", 0.3231, 0.175, 0.6243], ["H", "2i", 0.3445, 0.0897, 0.3734], ["H", "2i", 0.3315, 0.1893, 0.8721], ["H", "2i", 0.4225, 0.8988, 0.8872], ["S", "2i", 0.3881, 0.5017, 0.2172], ["O", "2i", 0.0143, 0.7266, 0.9308], ["O", "2i", 0.136, 0.6956, 0.5778], ["O", "2i", 0.1501, 0.207, 0.617], ["O", "2i", 0.2204, 0.7416, 0.1913], ["O", "2i", 0.2839, 0.0393, 0.8909], ["O", "2i", 0.3454, 0.3832, 0.3516], ["O", "2i", 0.3712, 0.3542, 0.1243], ["O", "2i", 0.3799, 0.9147, 0.3822], ["O", "2i", 0.3657, 0.4686, 0.7994]], "relaxed_in": "optB86b-vdW", "starting_structure": "a calculated one from the Materials Project", "before_relaxation": {"space_group": "P-1", "cell": {"a": 5.971, "b": 6.057, "c": 10.837, "alpha": 77.61, "beta": 82.36, "gamma": 72.98}, "sites": [["Cu", "1a", 0, 0, 0], ["Cu", "1g", 0, 0.5, 0.5], ["H", "2i", 0.0646, 0.2029, 0.7028], ["H", "2i", 0.1204, 0.3038, 0.0991], ["H", "2i", 0.1644, 0.6391, 0.8808], ["H", "2i", 0.2358, 0.7827, 0.5094], ["H", "2i", 0.2543, 0.6005, 0.6419], ["H", "2i", 0.3062, 0.9056, 0.3048], ["H", "2i", 0.3226, 0.1673, 0.6273], ["H", "2i", 0.3368, 0.1042, 0.3695], ["H", "2i", 0.3431, 0.1832, 0.8766], ["H", "2i", 0.4307, 0.8949, 0.8927], ["S", "2i", 0.3771, 0.5081, 0.215], ["O", "2i", 0.0192, 0.7419, 0.9169], ["O", "2i", 0.1484, 0.6884, 0.5745], ["O", "2i", 0.1497, 0.2063, 0.6179], ["O", "2i", 0.2046, 0.7436, 0.1898], ["O", "2i", 0.2965, 0.0344, 0.9039], ["O", "2i", 0.3361, 0.3913, 0.3482], ["O", "2i", 0.3619, 0.3593, 0.1246], ["O", "2i", 0.3739, 0.93, 0.3772], ["O", "2i", 0.3785, 0.4588, 0.8023]]}}, "measured": ["Measured at an unlisted temperature: a = 5.986 Å, b = 6.141 Å, c = 10.736 Å, α = 77.33°, β = 82.27° and γ = 72.57° (Bacon and Titterton, Zeitschrift für Kristallographie, 1975; COD 9008253). The relaxed volume is 2.0% smaller. In the measured cell, the relaxed fractional coordinates put every atom within 0.19 Å of its measured place."], "notes_on_the_results": {"notes": ["Relaxed CuSO₄·5H₂O: space group P-1, 42 atoms in the primitive cell, 8.55 Å³ per atom, 2.31 g/cm³", "Neighbours: Cu1 and Cu2 have 6 O (4 at 1.92 to 1.98 and 2 at 2.46 to 2.55 Å). H1, H5, H6 and H9 have 1 O at 0.99 to 1.00 Å, and face 1 O at 1.75 to 1.92 Å (O–H···O 148 to 167°). H2, H3, H4, H7, H8 and H10 have 1 O at 1.00 to 1.01 Å, and face 1 O at 1.65 to 1.73 Å (O–H···O 168 to 176°). S has 4 O (2 at 1.49, 1 at 1.50 and 1 at 1.52 Å). O1, O2, O3 and O5 have 2 H at 0.99 to 1.01 Å (107 to 111° apart) and 1 Cu at 1.92 to 1.98 Å. O4 and O6 have 1 S at 1.49 Å and 1 Cu at 2.46 to 2.55 Å (S–O–Cu 127 to 136°). O7 and O9 have 1 S at 1.50 to 1.52 Å. O8 has 2 H at 0.99 and 1.00 Å (106° apart).", "The strongest bonds, judged by their lengths, form separate CuH₈S₂O₁₂, CuO₄H₈ and H₂O groups, and the shortest contact between those is H–O at 1.65 Å. Between atoms other than H it is Cu–O at 2.55 Å.", "DFT ends in this structure both from the starting structure and from a learned potential's guess.", "Formation energy: −1.074 eV per atom, from fcc Cu (space group Fm-3m), H₂ molecules, orthorhombic S₈ (space group Fddd) and O₂ molecules.", "Magnetism: undecided, since a doubled cell would be over our limit of 80 atoms, and so spins that are one cell apart couldn't be opposed, as in Cu–Cu pairs at 5.98 Å and Cu–Cu pairs at 6.01 Å. The results here are for the lowest order that was found without doubling the cell, which is ferromagnetic, with a net moment of 1.00 μB per formula unit (μ₀M = 0.065 T). There too, the lowest states are too close to rank with confidence. The moments within atomic spheres, whose radii are about 0.4 of each atom's shortest bond and so grow with it, are Cu1 0.69, Cu2 0.67, O1 0.03, O2 0.04, O3 0.04, O5 0.03 μB.", "This is the lowest state found from three collinear starts. On the structure relaxed from parallel spins, rougher runs with fewer k-points give the states these energies in meV per Cu, by the share of Cu1–Cu2 pairs that are opposed: parallel, 0; all at 5.55 Å, +0.2; no moments, +310. With each relaxed and with the full k-points, the best other state lies 0.2 meV per Cu higher. In the list, the state at +310 is a metal.", "Band gap (optB86b-vdW): 0.93 eV, indirect, from the zone-boundary point k = (0, 0.5, 0.5) to the zone-boundary point k = (0.5, 0, 0). Both edges belong to the minority spin. The least direct gap within one spin is 0.96 eV, at the zone-boundary point k = (0.5, 0, 0). Here k is in the reciprocal axes of the conventional cell."]}, "run_times": {"this_calculation": ["The learned potential PET-MAD, first guess at the structure, which DFT may not use (42 atoms): 33 s on 4 vCPUs (AMD EPYC).", "VASP, optB86b-vdW single point, 7 runs (42 atoms): from 2.9 min (18 k-points, spin-polarised, light settings) to 9.1 min (96 k-points, spin-polarised) on 32 vCPUs, summing to 36 min.", "The learned potential PET-OMat, finite-difference Hessian to precondition DFT's relaxation, 4 runs (42 atoms): 18 to 33 s each on 4 vCPUs, summing to 94 s.", "VASP, optB86b-vdW relaxation, 4 runs (42 atoms, spin-polarised): from 20 min (60 k-points, 3 steps) to 28 min (18 k-points, 12 steps) on 32 vCPUs, summing to 90 min.", "VASP, optB86b-vdW single point with band energies (42 atoms, 60 k-points, bands at 294 k-points, spin-polarised): 24 min on 32 vCPUs (Intel Xeon).", "Together these used 80 vCPU-hours."]}}